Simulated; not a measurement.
{"title": "AsH₂C(CH₃)₃(g) → AsHC(CH₃)₃* + H*, at the two atoms of one dimer (bare Si and bare Ge) on otherwise H-covered Si(001)-2×1", "sort": "dissociative adsorption", "process": "epitaxy on Si from the vapour, or its doping, pretreatment or contamination", "equation": "AsH₂C(CH₃)₃(g) → AsHC(CH₃)₃* + H*", "surface": "H-covered Si(001)-2×1: rows of dimers, eight to a cell. Each dangling bond bears H, except at the reacting site. The site is the two atoms of one dimer (Si and Ge), which are bare. What it costs to uncover a site isn't counted. In the equation, * marks a group on the surface.", "molecules": ["tert-butylarsine"], "series": [{"series": "dissociative adsorption, as the reaction changes (crystal: Si; face: (001)-2×1; cover of the other sites: H; at the two atoms of one dimer (bare Si and bare Ge))", "what_changes": "the reaction", "here": "AsH₂C(CH₃)₃(g) → AsHC(CH₃)₃* + H*"}, {"series": "dissociative adsorption, as the site's atoms change (reaction: AsH₂C(CH₃)₃(g) → AsHC(CH₃)₃* + H*; crystal: Si; face: (001)-2×1; cover of the other sites: H; site: the two atoms of one dimer)", "what_changes": "the site's atoms", "here": "at the two atoms of one dimer (bare Si and bare Ge)"}, {"series": "dissociative adsorption, as the cover of the other sites changes (reaction: AsH₂C(CH₃)₃(g) → AsHC(CH₃)₃* + H*; crystal: Si; face: (001)-2×1; at the two atoms of one dimer (bare Si and bare Ge))", "what_changes": "the cover of the other sites", "here": "H"}], "method": {"slab": "The slab has 7 atomic layers, and was built at the bulk's r²SCAN+rVV10 lattice constants. Its lowest two layers are held, as is the underside's ending of H. The top's reconstruction and cover were chosen, and weren't tested against others. For this record DFT relaxed all but the 64 held atoms of the slab's 158 (GeSi₁₁₁H₄₆), in a periodic cell of 15.37 by 15.37 Å at 90° (2.36 nm²) that is 27.5 Å high.", "dft": "Plane-wave PAW DFT in our DFT code, with a cutoff of 510 eV (around which the plane waves fade out), the single k-point (0.25, 0.25), Gaussian smearing of 0.02 eV and a dipole correction. Each gas is one molecule in a box, at the same cutoff. Structures were converged on r²SCAN+rVV10's own forces, to 0.03 eV/Å unless a doubt says otherwise, by our optimiser, in which a learned potential only chooses the next point. Each energy is then a single point with a search for lower electronic states, magnetic ones included. The values in HSE06-D3(BJ), rev-vdW-DF2, RPBE and ωB97M-V are such single points on r²SCAN+rVV10's structures, and not those methods' own minima or saddles. RPBE has no dispersion term, so can put a state that dispersion binds, as it does a large adsorbed molecule, far too high.", "search": "Paths were searched with the potential PET-MAD (PET-MAD-S 1.6, learned from r²SCAN without spin), with D3(BJ) added. From 2 choices of reacting atoms it relaxed 112 poses with the bonds half made, tried to climb from 16 of them to saddles, and drove the bonds from 10 other starts, and found 13 paths, repeats included. The choices were of these sorts: AsHC(CH₃)₃ goes to the Si atom and H to the Ge atom; AsHC(CH₃)₃ goes to the Ge atom and H to the Si atom. 3 of the lowest paths were then tried in DFT. The record gives one that runs downhill from the gas if there is one, and otherwise the lowest, preferring those without side reactions. Each saddle has a negative curvature in DFT, and was followed down on both sides. A lower path, or another reaction altogether, may exist. Any barrier between the gas and the path's start wasn't searched for in DFT.", "zero_point_terms": "They are harmonic, from the vibrations of 10 atoms at and around the reacting bonds, with all the others held. Each is for r²SCAN+rVV10's own states, and needn't suit a method whose value is between others. None is given for a value whose free molecule isn't wholly among those atoms.", "warnings": "The optimiser's points go through the program's interface for dynamics, which can warn of a trajectory's energy whenever the search jumps to an unrelated structure. A real change of electronic state at a given structure shows against its single point, and is then listed as a doubt."}, "known_errors": ["This sort of step missed our check against measurements. Against 3 measured activation energies of hydrides' and HCl's sticking on Si(001) and Ge(001), with zero-point terms added and the lowest of our mechanisms for each, r²SCAN+rVV10 was off by 0.33 eV on average (98% of their mean size), and too low in each. On the same structures the error was 0.26 eV (77%) in HSE06-D3(BJ), 0.21 eV (62%) in rev-vdW-DF2, 0.19 eV (57%) in RPBE. An apparent activation energy of sticking is only a rough measure of the saddle's energy from the gas.", "In 94 random steps of this kind, a second search with two to four times the tries found a path more than 0.1 eV lower, or one with no barrier, in 6, where barriers averaged 1.0 eV. Six slower ones hadn't ended, and neither search can find a mechanism that wasn't among its routes.", "On our structures, mostly of non-metals, VASP's single points repeated 133 of r²SCAN+rVV10's barriers to 0.008 eV on average (1% of their mean size), and 159 reaction energies to 0.012 eV (1%). A finer k-mesh moved such values by under 0.01 eV on average (under 1%), and by 0.17 eV at most.", "Energies are electronic ones, extrapolated to no smearing, with no zero-point, thermal or entropy terms and no spin–orbit coupling. They hold for this slab and coverage, and the slab's size wasn't varied for this case."], "reacting_bonds": {"site_and_mechanism": "AsHC(CH₃)₃ goes to the Si atom and H to the Ge atom", "bonds_to_form": ["As159–Si11", "H173–Ge12"], "bonds_to_break": ["As159–H173"]}, "outcome": "One saddle was found on the path.", "values": [{"quantity": "barrier", "definition": "The energy of the saddle less that of the adsorbed complex. The path itself starts 0.04 eV above the latter, and no barrier between those two was calculated.", "eV": {"r²SCAN+rVV10": 0.55, "HSE06-D3(BJ)": 0.64, "rev-vdW-DF2": 0.55, "RPBE": 0.53, "ωB97M-V": 0.87}, "agreement": "The slab's 4 methods with dispersion span 0.32 eV, or 58% of r²SCAN+rVV10's value.", "zero_point_term_to_add_eV": {"r²SCAN+rVV10": -0.08}}, {"quantity": "saddle's energy from the gas", "definition": "The energy of the saddle less that of the reactants apart. It's negative where the saddle lies below the gas's level.", "eV": {"r²SCAN+rVV10": -0.83, "HSE06-D3(BJ)": -0.96, "rev-vdW-DF2": -0.68, "RPBE": 0.1, "ωB97M-V": -0.6}, "agreement": "The slab's 4 methods with dispersion agree on the sign, and span 0.36 eV, or 43% of r²SCAN+rVV10's value. RPBE, without dispersion, has the opposite sign to r²SCAN+rVV10."}, {"quantity": "reverse barrier", "definition": "The energy of the saddle less that of the path's end.", "eV": {"r²SCAN+rVV10": 1.53, "HSE06-D3(BJ)": 1.54, "rev-vdW-DF2": 1.38, "RPBE": 1.25, "ωB97M-V": 1.92}, "agreement": "The slab's 4 methods with dispersion span 0.54 eV, or 35% of r²SCAN+rVV10's value.", "zero_point_term_to_add_eV": {"r²SCAN+rVV10": -0.06}}, {"quantity": "adsorption energy", "definition": "The energy of the adsorbed complex less that of the reactants apart. It's negative where the gas binds. In that state Si11–As159 formed already, though none of the step's bonds has parted. Only places near the reacting sites were searched.", "eV": {"r²SCAN+rVV10": -1.38, "HSE06-D3(BJ)": -1.6, "rev-vdW-DF2": -1.22, "RPBE": -0.43, "ωB97M-V": -1.47}, "agreement": "The slab's 4 methods with dispersion agree on the sign, and span 0.38 eV, or 28% of r²SCAN+rVV10's value. RPBE, without dispersion, has the same sign as r²SCAN+rVV10."}, {"quantity": "reaction energy", "definition": "The energy of the path's end less that of the reactants apart. It's negative where the step releases energy. The product is the minimum in which this path ends, and may not be the lowest.", "eV": {"r²SCAN+rVV10": -2.36, "HSE06-D3(BJ)": -2.5, "rev-vdW-DF2": -2.06, "RPBE": -1.15, "ωB97M-V": -2.53}, "agreement": "The slab's 4 methods with dispersion agree on the sign, and span 0.47 eV, or 20% of r²SCAN+rVV10's value. RPBE, without dispersion, has the same sign as r²SCAN+rVV10."}, {"quantity": "reaction energy to the lowest product found", "definition": "The same equation's energy, to the lowest product of a separate search over sites and conformers, which a learned potential proposed and DFT relaxed. No path to that product was calculated. This case's series take this value. Its route or site, before it relaxed: AsHC(CH₃)₃ goes to the Ge atom and H to the Si atom. In it Si11 is bonded to H173, Si23, Si27 and Ge12; Ge12 is bonded to Si24, Si28, As159 and Si11; As159 is bonded to H174, C160 and Ge12; H173 is bonded to Si11.", "eV": {"r²SCAN+rVV10": -2.47, "HSE06-D3(BJ)": -2.6, "rev-vdW-DF2": -2.2, "RPBE": -1.47, "ωB97M-V": -2.61}, "agreement": "The slab's 4 methods with dispersion agree on the sign, and span 0.41 eV, or 17% of r²SCAN+rVV10's value. RPBE, without dispersion, has the same sign as r²SCAN+rVV10."}], "rate_constants": {"about": "log₁₀ of rates in s⁻¹ over one saddle at one site, by harmonic transition-state theory. Each takes its method's energies, and r²SCAN+rVV10's quantum vibrations of the atoms that the zero-point terms cover, with those under 50 cm⁻¹ raised to that. The spread is that of the methods with dispersion. It isn't the whole error, since tunnelling, other paths, anharmonic motion and the other atoms' entropy are left out. None is given where a barrier is too low for the theory, or from a molecule that the method binds by under 3kT. They haven't been checked against measurements, and aren't rates of growth or etching.", "tables": [{"of": "From the adsorbed complex over the saddle. The molecule can desorb instead, so this doesn't rank gases by how readily they react.", "rates": [{"celsius": 400, "log10_per_second": {"r²SCAN+rVV10": 9.1, "HSE06-D3(BJ)": 8.4, "rev-vdW-DF2": 9.1, "RPBE": 9.2, "ωB97M-V": 6.7}, "spread_in_decades": 2.4}, {"celsius": 600, "log10_per_second": {"r²SCAN+rVV10": 10.0, "HSE06-D3(BJ)": 9.4, "rev-vdW-DF2": 10.0, "RPBE": 10.1, "ωB97M-V": 8.1}, "spread_in_decades": 1.9}, {"celsius": 800, "log10_per_second": {"r²SCAN+rVV10": 10.5, "HSE06-D3(BJ)": 10.1, "rev-vdW-DF2": 10.5, "RPBE": 10.6, "ωB97M-V": 9.0}, "spread_in_decades": 1.5}, {"celsius": 1000, "log10_per_second": {"r²SCAN+rVV10": 10.9, "HSE06-D3(BJ)": 10.5, "rev-vdW-DF2": 10.9, "RPBE": 11.0, "ωB97M-V": 9.6}, "spread_in_decades": 1.3}]}, {"of": "Backwards from the path's end over the saddle.", "rates": [{"celsius": 400, "log10_per_second": {"r²SCAN+rVV10": 2.0, "HSE06-D3(BJ)": 1.9, "rev-vdW-DF2": 3.1, "RPBE": 4.0, "ωB97M-V": -1.0}, "spread_in_decades": 4.1}, {"celsius": 600, "log10_per_second": {"r²SCAN+rVV10": 4.6, "HSE06-D3(BJ)": 4.5, "rev-vdW-DF2": 5.4, "RPBE": 6.1, "ωB97M-V": 2.3}, "spread_in_decades": 3.1}, {"celsius": 800, "log10_per_second": {"r²SCAN+rVV10": 6.2, "HSE06-D3(BJ)": 6.2, "rev-vdW-DF2": 6.9, "RPBE": 7.5, "ωB97M-V": 4.3}, "spread_in_decades": 2.6}, {"celsius": 1000, "log10_per_second": {"r²SCAN+rVV10": 7.3, "HSE06-D3(BJ)": 7.3, "rev-vdW-DF2": 7.9, "RPBE": 8.4, "ωB97M-V": 5.7}, "spread_in_decades": 2.2}]}]}, "notes": ["HSE06-D3(BJ)'s values are less sure, since the program warned of the surface before the step (dispersion reference change)."], "states": {"about": "All of these are r²SCAN+rVV10's, unless a key names another method. An atom's number is its place in the cell, and a bonded neighbour is any atom within about 1.3 times the sum of the covalent radii, which at a saddle can be a mere contact. Energies count from the surface before the step, with any arriving gas far away. An imaginary wavenumber is from DFT's curvature along a direction that the optimiser's model gave, so its size is a lower limit. Stiff vibrations are the harmonic ones above 1300 cm⁻¹, of the atoms around the reacting bonds alone. Bader's charges are left out where their basins were doubtful, and on a slab with covalent bonds between like atoms, where their signs can mislead. Löwdin's are on another scale, and are too positive by the electrons that their orbitals miss, as their mean shows. A slab's gap and edges are those of the whole thin slab at its k-points, surface states and underside included, so they aren't the material's own. Those points omit Γ, so they can overstate even the slab's gap, and serve only to compare states. Where a molecule has no bound empty level, its LUMO is a state of its box. The dipole is the whole cell's, and is positive where its positive end is on top.", "in_order": [{"state": "the surface before the step", "is": "a minimum", "bonded_neighbours_Å": {"Si11": "Si23 2.33, Si27 2.33, Ge12 2.40", "Ge12": "Si11 2.40, Si24 2.46, Si28 2.46"}, "loewdin_charges_e": {"Si11": 0.26, "Ge12": -0.19, "mean of all atoms": 0.04}, "gap_eV": {"r²SCAN+rVV10": 1.22, "HSE06-D3(BJ)": 1.63}, "band_edges_from_the_vacuum_eV": {"r²SCAN+rVV10": {"highest_filled": -5.27, "lowest_empty": -4.05}, "HSE06-D3(BJ)": {"highest_filled": -5.46, "lowest_empty": -3.83}}, "dipole_e_Å": 0.15}, {"state": "the arriving gas", "is": "a molecule of AsC₄H₁₁", "lengths_Å": {"As159–H173": 1.52}, "stiff_vibrations_per_cm": [2159, 2173], "bonded_neighbours_Å": {"As159": "H174 1.52, H173 1.52, C160 2.01", "H173": "As159 1.52"}, "loewdin_charges_e": {"As159": 0.2, "H173": 0.0, "mean of all atoms": 0.03}, "homo_lumo_gap_eV": {"r²SCAN+rVV10": 5.76, "HSE06-D3(BJ)": 5.99}}, {"state": "the adsorbed complex", "is": "a minimum off the path, the lowest that was found with the gas whole, which may lie at another site", "energy_eV": -1.38, "lengths_Å": {"As159–H173": 1.51, "As159–Si11": 2.41, "As159–Si27": 3.57}, "stiff_vibrations_per_cm": [2210, 2249], "bonded_neighbours_Å": {"Si11": "Si23 2.36, Si27 2.36, As159 2.41, Ge12 2.50", "Si27": "Si43 2.34, Si15 2.36, Si11 2.36, Si42 2.38", "As159": "H174 1.50, H173 1.51, C160 1.99, Si11 2.41", "H173": "As159 1.51"}, "loewdin_charges_e": {"Si11": 0.11, "Si27": -0.01, "As159": 0.54, "H173": 0.03, "mean of all atoms": 0.04}, "gap_eV": {"r²SCAN+rVV10": 1.74, "HSE06-D3(BJ)": 2.14}, "dipole_e_Å": 0.97}, {"state": "the path's start", "is": "a minimum", "energy_eV": -1.34, "lengths_Å": {"As159–Si11": 2.41, "H173–Ge12": 3.48, "As159–H173": 1.5}}, {"state": "the saddle", "is": "a saddle", "energy_eV": -0.83, "lengths_Å": {"As159–Si11": 2.38, "H173–Ge12": 2.17, "As159–H173": 1.64}, "angles_deg": {"H173–As159–Si11": 86, "As159–H173–Ge12": 113}, "imaginary_wavenumber_per_cm": 688, "stiff_vibrations_per_cm": [1488, 2216], "bonded_neighbours_Å": {"Si11": "Si27 2.33, Si23 2.34, As159 2.38, Ge12 2.48", "Ge12": "Si24 2.42, Si28 2.43, Si11 2.48", "As159": "H174 1.51, H173 1.64, C160 2.04, Si11 2.38", "H173": "As159 1.64"}, "loewdin_charges_e": {"Si11": 0.09, "Ge12": -0.23, "As159": 0.37, "H173": 0.06, "mean of all atoms": 0.04}, "gap_eV": {"r²SCAN+rVV10": 1.71, "HSE06-D3(BJ)": 2.08}, "dipole_e_Å": 0.82}, {"state": "the path's end", "is": "a minimum", "energy_eV": -2.36, "lengths_Å": {"As159–Si11": 2.38, "H173–Ge12": 1.54, "As159–H173": 3.26}, "stiff_vibrations_per_cm": [2054, 2135], "bonded_neighbours_Å": {"Si11": "Si23 2.36, Si27 2.37, As159 2.38, Ge12 2.45", "Ge12": "H173 1.54, Si28 2.38, Si24 2.38, Si11 2.45", "As159": "H174 1.52, C160 2.01, Si11 2.38", "H173": "Ge12 1.54"}, "loewdin_charges_e": {"Si11": 0.1, "Ge12": 0.03, "As159": 0.15, "H173": -0.02, "mean of all atoms": 0.04}, "gap_eV": {"r²SCAN+rVV10": 1.98, "HSE06-D3(BJ)": 2.43}, "dipole_e_Å": 0.36}]}, "structures": {"about": "Positions in Å of the reacting groups and the atoms that hold them, with the vacuum along +z. The slab is periodic in its plane, so two bonded atoms may be printed a cell apart. The minima and saddles are r²SCAN+rVV10's.", "the path's start": "Si11 8.66 7.69 14.81; Ge12 11.09 7.69 15.34; Si23 7.81 5.75 13.77; Si24 11.43 5.83 13.79; Si27 7.81 9.63 13.77; Si28 11.43 9.55 13.79; As159 8.16 7.66 17.17; C160 6.42 7.63 18.12; C161 6.69 7.59 19.62; H162 5.73 7.58 20.15; H163 7.24 6.69 19.91; H164 7.25 8.46 19.96; C165 5.70 8.91 17.73; H166 4.71 8.94 18.19; H167 6.24 9.80 18.06; H168 5.55 8.99 16.65; C169 5.70 6.37 17.65; H170 4.71 6.32 18.11; H171 5.56 6.36 16.57; H172 6.25 5.47 17.93; H173 8.91 6.51 17.78; H174 8.89 8.81 17.82", "the saddle": "Si11 8.52 7.70 14.82; Ge12 10.96 7.68 15.24; Si23 7.79 5.74 13.77; Si24 11.42 5.79 13.79; Si27 7.79 9.65 13.75; Si28 11.43 9.58 13.80; As159 8.43 7.70 17.20; C160 6.70 7.48 18.27; C161 7.06 7.37 19.74; H162 6.14 7.29 20.33; H163 7.67 6.49 19.94; H164 7.60 8.25 20.10; C165 5.90 8.74 17.97; H166 4.92 8.67 18.46; H167 6.40 9.64 18.35; H168 5.72 8.87 16.90; C169 6.01 6.23 17.75; H170 5.05 6.11 18.26; H171 5.81 6.29 16.68; H172 6.61 5.33 17.94; H173 10.01 7.26 17.15; H174 8.74 9.14 17.49", "the path's end": "Si11 8.43 7.68 15.05; Ge12 10.88 7.69 14.97; Si23 7.81 5.77 13.80; Si24 11.44 5.73 13.74; Si27 7.80 9.60 13.82; Si28 11.44 9.65 13.74; As159 8.35 7.41 17.41; C160 6.45 7.72 17.98; C161 6.50 7.87 19.50; H162 5.48 7.99 19.89; H163 6.94 7.00 19.98; H164 7.06 8.76 19.79; C165 5.84 8.96 17.35; H166 4.82 9.11 17.71; H167 6.42 9.85 17.59; H168 5.79 8.88 16.26; C169 5.69 6.45 17.61; H170 4.66 6.50 17.98; H171 5.64 6.30 16.52; H172 6.16 5.56 18.05; H173 11.44 7.69 16.40; H174 8.83 8.84 17.63"}, "run_times": ["relaxations with the learned potential PET-MAD and D3(BJ) (158 atoms): 25 s on 8 vCPUs (Intel Xeon).", "r²SCAN+rVV10 relaxation in our DFT code, with the learned potential PET-MAD choosing the steps, 9 runs (158 to 174 atoms): 40 to 937 s each on 16 vCPUs (AMD EPYC, Intel Xeon).", "r²SCAN+rVV10 single point in our DFT code, with a search for lower electronic states, 12 runs (158 to 174 atoms): 86 to 262 s each on 16 vCPUs (AMD EPYC, AMD EPYC 9755).", "search for the step's paths with the learned potential PET-MAD and D3(BJ) (174 atoms): 3,235 s on 16 vCPUs (Intel Xeon).", "r²SCAN+rVV10 relaxation of a molecule in our DFT code, with the learned potential PET-MAD choosing the steps (16 atoms): 36 s on 8 vCPUs (AMD EPYC).", "r²SCAN+rVV10 single point of a molecule in our DFT code, with a search for lower electronic states (16 atoms): 24 s on 8 vCPUs (AMD EPYC).", "r²SCAN+rVV10 search for saddles and their ends in our DFT code, with the learned potential PET-MAD choosing the steps (174 atoms): 1,237 s on 16 vCPUs (AMD EPYC).", "search for the lowest product with the learned potential PET-MAD and D3(BJ) (174 atoms): 404 s on 16 vCPUs (Intel Xeon).", "rev-vdW-DF2 single point in our DFT code, with a search for lower electronic states, 2 runs (158 to 174 atoms): 63 to 210 s each on 16 vCPUs (AMD EPYC, AMD EPYC 9755).", "RPBE single point in our DFT code, with a search for lower electronic states, 2 runs (158 to 174 atoms): 65 to 187 s each on 16 vCPUs (AMD EPYC, AMD EPYC 9755).", "HSE06-D3(BJ) single point in our DFT code, with a search for lower electronic states (174 atoms): 27 s on one H100.", "ωB97M-V single point in our DFT code, with a search for lower electronic states (174 atoms): 94 s on one H100.", "rev-vdW-DF2 single point of a molecule in our DFT code, with a search for lower electronic states (16 atoms): 18 s on 8 vCPUs (AMD EPYC).", "RPBE single point of a molecule in our DFT code, with a search for lower electronic states (16 atoms): 15 s on 8 vCPUs (AMD EPYC).", "HSE06-D3(BJ) single point of a molecule in our DFT code, with a search for lower electronic states (16 atoms): 27 s on 8 vCPUs (AMD EPYC).", "ωB97M-V single point of a molecule in our DFT code, with a search for lower electronic states (16 atoms): 60 s on 8 vCPUs (AMD EPYC).", "HSE06-D3(BJ) single point in our DFT code, with a search for lower electronic states (158 atoms): 22 s on one H200.", "ωB97M-V single point in our DFT code, with a search for lower electronic states (158 atoms): 79 s on one H200.", "rev-vdW-DF2 single points on 3 structures in our DFT code, with a search for lower electronic states (174 atoms): 327 s on 16 vCPUs (AMD EPYC).", "RPBE single points on 3 structures in our DFT code, with a search for lower electronic states (174 atoms): 265 s on 16 vCPUs (AMD EPYC).", "HSE06-D3(BJ) single points on 3 structures in our DFT code, with a search for lower electronic states (174 atoms): 68 s on one H200.", "ωB97M-V single points on 3 structures in our DFT code, with a search for lower electronic states (174 atoms): 263 s on one H200.", "r²SCAN+rVV10 force constants by finite differences in our DFT code, 4 runs (158 to 174 atoms): 364 to 1,500 s each on 16 vCPUs (AMD EPYC).", "r²SCAN+rVV10 force constants by finite differences in our DFT code (16 atoms): 74 s on 8 vCPUs (AMD EPYC)."]}